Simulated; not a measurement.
{"formula": "La2ScPt4Ge3", "space_group": "P-4m2", "property": "electric field gradients and quadrupole couplings", "method": {"name": "r²SCAN", "program": "dft", "known_error": "These runs use's own PAW data, which differ from the ground state's."}, "notes": ["The gradients are for atoms at rest. Vzz is the tensor's principal value of largest size. A coupling is the size of eQVzz/h, for the isotope's tabulated quadrupole moment Q (Stone, IAEA, INDC(NDS)-0833, 2021). A site's number counts its element's sites in the structure's order.", "Spin–orbit coupling is left out, which can move the gradients at and beside Pt. In our tests it moved some heavy elements' by next to nothing, and Bi's in Bi₂Se₃ by over half."], "caution": "Some of these results are doubtful; see the notes after them.", "structure": {"cell": {"a": 4.332, "c": 10.711}, "sites": [["La", "2g", 0, 0.5, 0.2642], ["Sc", "1a", 0, 0, 0], ["Pt", "1c", 0.5, 0.5, 0.5], ["Pt", "1d", 0, 0, 0.5], ["Pt", "2g", 0, 0.5, 0.8569], ["Ge", "1b", 0.5, 0.5, 0], ["Ge", "2g", 0, 0.5, 0.6255]], "relaxed_in": "r²SCAN", "starting_structure": "a calculated one from the Alexandria database"}, "values": {"sites": {"La": {"Vzz_1e21_V_per_m2": 6.32, "asymmetry": 0.16, "isotope": "139La", "quadrupole_coupling_size_MHz": 31.5, "highest_NQR_line_MHz": 6.73}, "Sc": {"Vzz_1e21_V_per_m2": 3.03, "asymmetry": 0.0, "isotope": "45Sc", "quadrupole_coupling_size_MHz": 16.1, "highest_NQR_line_MHz": 3.46}, "Pt1": {"Vzz_1e21_V_per_m2": -0.39, "asymmetry": 0.0, "Vzz_axis": "along c"}, "Pt2": {"Vzz_1e21_V_per_m2": -0.72, "asymmetry": 0.0, "Vzz_axis": "along c"}, "Pt3": {"Vzz_1e21_V_per_m2": 37.0, "asymmetry": 0.35, "Vzz_axis": "at right angles to c"}, "Ge1": {"Vzz_1e21_V_per_m2": 4.35, "asymmetry": 0.0, "isotope": "73Ge", "quadrupole_coupling_size_MHz": 20.6, "highest_NQR_line_MHz": 3.44}, "Ge2": {"Vzz_1e21_V_per_m2": -1.54, "asymmetry": 0.26, "isotope": "73Ge", "quadrupole_coupling_size_MHz": 7.32, "highest_NQR_line_MHz": 1.21}}}, "ground_state": {"method": "r²SCAN", "program": "dft", "energy_above_hull_meV_per_atom": 76, "magnetic_order": "none"}, "notes_on_the_results": {"notes": ["At Pt2, a coarser mesh of k-points changes the gradient by 12%.", "By Löwdin's projections in the DFT code, Pt1's d orbitals hold 9.00 electrons, and dxy + dx²−y² − (dxz + dyz)/2 − dz² is +0.01, with z along the axis of Vzz; Pt2's d orbitals hold 8.99 electrons, and dxy + dx²−y² − (dxz + dyz)/2 − dz² is +0.02, with z along the axis of Vzz; Pt3's d orbitals hold 8.98 electrons, and dxy + dx²−y² − (dxz + dyz)/2 − dz² is 0.00, with z along the axis of Vzz. These counts move charge from anions to cations, so they compare only between sites with like neighbours, and to about 0.03 electron. A positive imbalance makes Vzz more positive, but uneven p orbitals, which aren't counted, often outweigh it.", "The gradient at Pt1, Pt2 and Pt3 is what is left of large parts that cancel.", "At La, Sc, Ge1 and Ge2, a coarser mesh of k-points may change the gradient by up to a quarter, or by 0.04 × 10²¹ V/m² where it is small.", "We haven't compared a gradient at Pt1, Pt2 and Pt3 with measurement, so the known error doesn't cover it."]}, "run_times": {"this_property": ["r²SCAN single point with electric field gradients (10 atoms, 1,960 k-points): 3.2 min on 4 vCPUs (Intel Xeon).", "r²SCAN single point with electric field gradients on a coarser k-mesh as a check (10 atoms, 968 k-points): 73 s on 4 vCPUs (Intel Xeon).", "r²SCAN single point (10 atoms, 432 k-points): 81 s on 4 vCPUs (Intel Xeon).", "Together these used 23 vCPU-minutes."]}}